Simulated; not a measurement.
{"formula": "Ba2CuAgSb2", "space_group": "P-6m2", "property": "Mössbauer parameters", "of": {"nucleus": "121Sb"}, "method": {"name": "r²SCAN+rVV10", "program": "dft", "known_error": "In our tests its isomer shifts missed 16 measured ones by 0.5 mm/s on average, and its quadrupole couplings missed 83 measured ones of various elements, three of them Sb's, by 10% in the median."}, "notes": ["The parameters are for atoms at rest. Velocities are for the γ ray of 37.13 keV. The coupling is eQVzz, for the ground level's tabulated quadrupole moment Q of −543 mb (Stone, IAEA, INDC(NDS)-0833, 2021). A site's number counts its element's sites in the structure's order.", "The isomer shift is against InSb, from the density at the nucleus by a straight line that is fitted to the measured shifts of 16 sites. In our tests that line put InSb itself at +0.47 mm/s, and not at zero. How well it ranks similar crystals hasn't been tested.", "Spin–orbit coupling is left out, which can move the gradients at and beside Sb. In our tests it moved some heavy elements' by next to nothing, and Bi's in Bi₂Se₃ by over half.", "The remaining notes are on the crystal's structure and ground state.", "With spin–orbit coupling a gap in r²SCAN+rVV10 is usually too narrow, so it needn't be nearer the real one than the gap without."], "caution": "The crystal's structure or ground state is in some doubt; see the notes after the results.", "structure": {"cell": {"a": 4.724, "c": 9.33}, "sites": [["Ba", "2g", 0, 0, 0.2481], ["Cu", "1c", "1/3", "2/3", 0], ["Ag", "1f", "2/3", "1/3", 0.5], ["Sb", "1d", "1/3", "2/3", 0.5], ["Sb", "1e", "2/3", "1/3", 0]], "relaxed_in": "r²SCAN+rVV10", "starting_structure": "a calculated one from the Open Quantum Materials Database"}, "values": {"sites": {"Sb1": {"isomer_shift_mm_per_s": 1.55, "quadrupole_coupling_mm_per_s": 4.86, "Vzz_1e21_V_per_m2": -11.1, "asymmetry": 0, "Vzz_axis": "along c"}, "Sb2": {"isomer_shift_mm_per_s": 1.49, "quadrupole_coupling_mm_per_s": 6.42, "Vzz_1e21_V_per_m2": -14.6, "asymmetry": 0, "Vzz_axis": "along c"}}, "mean_isomer_shift_mm_per_s": 1.52}, "ground_state": {"method": "r²SCAN+rVV10", "program": "dft", "energy_above_hull_meV_per_atom": 18, "magnetic_order": "none"}, "notes_on_the_results": {"notes": ["By Löwdin's projections, Sb1's valence shell holds 1.55 s and 4.07 p electrons, of which the p orbital along the axis of Vzz holds 1.43 electrons, and the two across it 1.32 each on average; Sb2's valence shell holds 1.55 s and 4.05 p electrons, of which the p orbital along the axis of Vzz holds 1.43 electrons, and the two across it 1.31 each on average. These counts move charge from anions to cations, so they compare only between sites with like neighbours, and to about 0.03 electron. In our tests an imbalance of under 0.2 electron followed the gradient poorly. In a few test crystals an s electron was worth about −19 mm/s of shift, and a p electron +1.", "The remaining notes are on the crystal's structure and ground state.", "In r²SCAN+rVV10, a gap as narrow as this crystal's is often half the real one, or less."]}, "run_times": {"this_property": ["r²SCAN+rVV10 single point with electric field gradients (6 atoms, 256 k-points): 17 s on 4 vCPUs (AMD EPYC).", "r²SCAN+rVV10 single point (6 atoms, 256 k-points): 19 s on 4 vCPUs (AMD EPYC).", "Together these used 2.4 vCPU-minutes."]}}